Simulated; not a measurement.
{"formula": "C5H10Br2O2", "space_group": "P2_1/c", "property": "refractive index and optical absorption", "method": {"name": "r²SCAN+rVV10 by independent particles, moved to HSE06's gap, without excitons, local fields, phonons or spin–orbit coupling", "program": "dft", "known_error": "In our tests on three crystals of molecules or rare-gas atoms the refractive index was 6 to 9% too high, partly because their relaxed cells are denser than the measured ones."}, "notes": ["Local fields, which are strong in a molecule or a molecular ion, would lower the index most along its bonds, and can halve the birefringence, though they hardly changed a carbonate's.", "The onsets rest on HSE06's gap, which is too narrow in such crystals, and leave out excitons, which lower a real edge and so take back much of that error, or reverse it. In our two tests, that gap lay 0.3 and 0.4 eV above the measured edge of absorption.", "Coordinates of k are in the reciprocal axes of the conventional cell.", "The remaining notes are on the crystal's structure and ground state.", "In a crystal of molecules, the gap in r²SCAN+rVV10 was typically 35 to 45% narrower than by G₀W₀ in our tests."], "values": {"refractive_index_at_long_wavelengths": 1.67, "electronic_permittivity": 2.79, "refractive_index_at_589_nm": 1.69, "refractive_index_at_589_nm_by_polarisation": {"along b": 1.63, "at 38° from c": 1.7, "at 25° from a": 1.74}, "birefringence_at_long_wavelengths": 0.1, "birefringence_at_589_nm": 0.108, "abbe_number": 50, "onset_of_direct_absorption_at_1_per_μm_eV": 6.31, "onset_above_band_gap_eV": 0.08, "onset_of_direct_absorption_at_10_per_μm_eV": 6.5, "direct_absorption_at_589_nm_per_μm": 0, "efficiency_of_an_ideal_solar_cell_0.5_μm_thick_by_direct_absorption_percent": 0.0}, "structure": {"cell": {"a": 5.51, "b": 9.421, "c": 15.408, "beta": 102.91}, "sites": [["C", "4e", 0.008, 0.2255, 0.4858], ["C", "4e", 0.0213, 0.3173, 0.4063], ["C", "4e", 0.2308, 0.5255, 0.7149], ["C", "4e", 0.2412, 0.6392, 0.6452], ["C", "4e", 0.3939, 0.7345, 0.1866], ["H", "4e", 0.0693, 0.717, 0.4654], ["H", "4e", 0.0937, 0.6272, 0.0328], ["H", "4e", 0.1092, 0.2425, 0.8607], ["H", "4e", 0.1409, 0.0705, 0.1842], ["H", "4e", 0.2649, 0.512, 0.5424], ["H", "4e", 0.3245, 0.0652, 0.9202], ["H", "4e", 0.3014, 0.679, 0.2323], ["H", "4e", 0.4183, 0.5038, 0.7525], ["H", "4e", 0.4235, 0.6604, 0.1355], ["H", "4e", 0.4252, 0.2288, 0.7758], ["O", "4e", 0.1592, 0.0569, 0.9343], ["O", "4e", 0.3743, 0.5724, 0.5866], ["Br", "4e", 0.0418, 0.5808, 0.8038], ["Br", "4e", 0.3449, 0.1676, 0.5485]], "relaxed_in": "r²SCAN+rVV10", "starting_structure": "a measured one from the Crystallography Open Database"}, "ground_state": {"method": "r²SCAN+rVV10", "program": "dft", "energy_above_hull_meV_per_atom": 150, "magnetic_order": "none"}, "notes_on_the_results": {"notes": ["Every transition is moved up by 1.05 eV, which makes the least direct gap 6.27 eV, as in HSE06. The band gap in HSE06 is 6.22 eV, and without phonons nothing is absorbed between the two.", "The transition across r²SCAN+rVV10's least direct gap, at a point near k = (0.41, 0, −0.69), is weak: its Kane energy 2|p|²/m is 0.01 eV, as a mean over polarisations. The first transition at that point whose mean Kane energy is 1 eV or more lies 0.72 eV higher.", "The polarisations' onsets lie close together: their spread, from where one reaches 1 per μm to where all do, is 0.06 eV.", "Up to 13 eV, the mean ε₂, smoothed, has peaks of 1.9 at 7.1 eV and 4.9 at 9.7 eV."]}, "run_times": {"this_property": ["HSE06 single point with band energies (76 atoms, 6 k-points, bands at 3 k-points): 4.2 min on 16 vCPUs (AMD EPYC).", "r²SCAN+rVV10 single point with independent-particle optics, 2 runs (76 atoms, 30 k-points): 51 s (1 k-point for the optics, 125 empty bands) and 11 min (186 empty bands) on 16 vCPUs (Intel Xeon).", "Together these used 4.3 vCPU-hours."]}}